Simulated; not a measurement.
{"material": "amorphous SiO₂/largely crystalline HfO₂ with an oxide layer of 75% Ti and 25% Pr", "family": "dipole layers between amorphous silica and largely crystalline hafnia", "design": {"dopant": "Ti", "codopant": "Pr", "share": 25}, "added_cations_1e14_per_cm2": {"Pr": 1.81, "Ti": 5.44}, "method": "Learned potentials made this structure. NEP89 quenched the two films, and PET-MAD relaxed them, and then, with every mass set to 25 u, melted the middle of the stack at 5000 K, held it at 3200 K for 4.5 ps, cooled it to 1400 K in 9 ps and then to 100 K, and relaxed it. r²SCAN in our DFT code at 500 eV (PAW, Γ point, dipole correction) then relaxed it for up to 12 steps, towards 0.12 eV/Å. Atoms tagged 0 stayed where the potentials put them, and those tagged 2 moved as one body. The undoped stacks' and crystalline oxides' values were calculated beforehand in our DFT code, with the same PAW files. A threshold shift is the vacuum step of a blank, which is the same stack with a layer of HfO₂, less this stack's. The learned potential is poor for open 4f shells, so it melted La in place of Pr, and only the DFT relaxation tells the two apart. There Pr is trivalent, with its 4f electrons held in the core, so their levels are left out of the gap.", "check_against_measurements": "This method missed its check: for six elements, differences between mean shifts were 0.32 V off, where 0.25 was allowed and predicting no change gives 0.44. That supports a large change's direction, and not its size. The other quantities are unchecked. No measured shift was compared for Pr. Measured with Ti alone, in other stacks: about +0.25 V for 1 nm of its oxide (Maeng et al., Applied Physics Letters 96, 082905, 2010).", "limits": "There is no silicon channel, gate metal or fixed charge, and the layer was put at the interface by hand. The potentials have no explicit long-range electrostatics. PET-MAD's energies favour large dipoles more than r²SCAN's do, so it probably exaggerates differences between layers. The slab's free faces can set its gap. The melt's height is fixed by an assumed volume for each oxide, which the added thickness mostly repeats.", "note": "This is one small glass. Its step scatters from glass to glass by 0.6 to 1.2 V, depending on the layer, so only the mean of many is a prediction. A state's shares are as our DFT code divides it among the atoms, and another division would give other shares.", "caution": "Some of these results are doubtful; see the notes after them.", "zero_of_the_shifts": "The blank only adds HfO₂ to HfO₂, which should shift nothing, yet its vacuum step lies 0.26 ± 0.05 V from that of the stack with no layer, for an unknown cause. So the zero of these shifts is unsure by about that much, and those from the blank were mostly more negative than the measured ones. This layer's mean shift is negative from the blank and positive from the stack with no layer, so the calculation doesn't show which way it moves a threshold.", "threshold_shift_of_all_cells_V": {"mean": -0.144, "standard_error": 0.068, "cells": 127, "mean_from_the_stack_with_no_layer": 0.122}, "r2SCAN": {"vacuum_step_hafnia_less_silica_eV": -2.432, "slab_gap_eV": 3.37, "highest_filled_state_shares": {"Si": 0.02, "O": 0.95, "Hf": 0.0, "Ti": 0.01, "Pr": 0.01}, "lowest_empty_state_shares": {"Si": 0.01, "O": 0.23, "Hf": 0.06, "Ti": 0.71, "Pr": 0.0}, "threshold_shift_V": 1.014, "largest_force_left_eV_per_angstrom": 0.074, "dopants": {"Pr": {"effective_coordination_number": 6.57, "oxygen_bond_angstrom": 2.469, "share_of_its_oxygens_on_Si": 0.54, "share_of_its_oxygens_on_Hf": 0.38}, "Ti": {"effective_coordination_number": 4.26, "oxygen_bond_angstrom": 1.862, "share_of_its_oxygens_on_Si": 0.64, "share_of_its_oxygens_on_Hf": 0.23}}, "Si_O_Si_bridges": 39, "oxygens_on_one_Si": 19, "O_O_bonds": 0}, "structure_from_the_learned_potentials": {"cell_angstrom": [10.5, 10.5, 29.0], "elements": "Si O O Si Si Si Si O O Si Si O Si O O O O O O Si O O Si O O O O Si O Si O Si O O O O O O Si O O O Si O Si O Si Si O Si O Si Si O O Si O O O O O O O Si O Si O O O O O O O O O Hf Hf Hf O O O Hf O Hf O Hf O Hf Hf Hf O O O Hf O O Hf Hf O O Hf Hf O O O Hf O O Hf O O Hf O O O O O Hf Hf O O Hf O O Hf O O Hf Hf O O O O O O O O O O O Hf O O O O Ti O O O O Ti O Ti O Pr O Pr Ti O O O Ti O Ti O O O", "tags": "00011000001101010111011001100101111101110100111110001101111001001010101012121222221222212211211211212121112211121121212211221222211121121121112211111111111111111111111", "positions_angstrom": [[0.76, 0.581, 5.818], [4.452, 4.374, 7.984], [8.65, 3.185, 6.707], [1.207, 2.801, 13.991], [9.479, 4.427, 10.51], [4.683, 7.5, 6.518], [5.706, 1.906, 5.911], [0.191, 9.733, 6.525], [2.17, 0.05, 5.166], [8.631, 1.666, 6.118], [7.01, 6.199, 10.564], [1.87, 8.39, 9.396], [9.533, 9.768, 7.668], [1.761, 6.63, 12.888], [4.379, 6.017, 5.905], [8.914, 3.124, 11.227], [1.183, 1.844, 6.744], [1.551, 10.282, 11.17], [0.364, 5.004, 11.144], [8.096, 5.6, 13.915], [5.341, 3.475, 5.646], [5.877, 10.117, 9.051], [4.735, 4.298, 11.687], [3.704, 10.429, 7.421], [3.813, 7.754, 7.874], [7.111, 1.6, 13.549], [10.46, 8.125, 11.143], [9.352, 4.511, 7.311], [2.787, 3.875, 6.008], [2.991, 7.298, 16.571], [4.206, 8.718, 5.527], [2.764, 5.642, 13.639], [10.25, 9.88, 9.139], [5.503, 10.093, 14.547], [8.528, 5.747, 10.849], [8.424, 5.036, 15.475], [7.197, 1.58, 5.368], [6.649, 7.49, 11.449], [3.219, 4.369, 9.096], [4.181, 7.732, 10.496], [8.646, 0.603, 7.361], [3.648, 3.889, 10.569], [1.56, 3.396, 6.955], [2.054, 3.38, 8.5], [3.145, 7.436, 9.284], [10.222, 3.374, 14.276], [5.22, 8.242, 11.615], [1.96, 0.412, 12.616], [1.548, 9.971, 13.857], [7.62, 7.162, 7.666], [9.89, 1.242, 5.125], [4.726, 0.668, 8.451], [5.767, 0.428, 10.478], [1.207, 1.868, 12.689], [8.622, 8.436, 7.663], [0.759, 9.213, 10.232], [6.954, 6.688, 9.042], [4.352, 1.208, 9.931], [1.882, 2.096, 15.315], [9.582, 4.357, 8.907], [0.354, 4.46, 6.676], [6.88, 1.485, 10.84], [4.675, 0.869, 5.191], [4.265, 4.461, 6.36], [9.419, 6.337, 13.38], [3.661, 10.243, 5.796], [2.673, 5.89, 9.27], [8.454, 5.859, 7.082], [4.711, 7.908, 13.092], [5.608, 1.663, 7.528], [5.957, 4.994, 10.845], [6.298, 7.531, 6.779], [4.742, 4.93, 20.22], [6.477, 1.548, 23.873], [6.999, 6.767, 14.381], [5.039, 1.546, 22.347], [6.018, 1.551, 18.702], [10.294, 5.042, 22.343], [6.151, 10.295, 22.06], [8.922, 5.04, 23.811], [3.625, 6.802, 21.867], [10.289, 1.546, 22.344], [7.385, 1.506, 20.183], [5.036, 8.548, 22.352], [3.623, 10.3, 21.864], [7.624, 10.295, 23.445], [8.883, 3.286, 21.859], [3.609, 6.836, 19.611], [7.627, 6.794, 23.445], [7.628, 3.291, 23.443], [2.182, 8.424, 19.854], [2.268, 5.162, 19.965], [3.666, 8.552, 23.825], [0.839, 5.023, 18.502], [5.51, 6.758, 18.838], [8.877, 6.796, 21.86], [3.413, 10.134, 19.695], [8.537, 10.201, 19.719], [1.225, 8.547, 23.872], [10.049, 5.028, 20.225], [2.374, 6.796, 23.449], [8.585, 3.293, 19.807], [6.16, 3.294, 22.051], [1.926, 2.979, 18.486], [10.0, 1.57, 20.045], [3.38, 3.433, 19.83], [0.911, 3.294, 22.052], [6.483, 5.042, 23.872], [0.353, 1.588, 18.159], [3.805, 8.131, 17.889], [4.774, 8.699, 20.212], [2.376, 3.294, 23.446], [3.007, 6.064, 15.222], [9.855, 3.563, 18.245], [0.903, 6.796, 22.059], [6.469, 8.056, 16.461], [0.901, 10.297, 22.058], [8.759, 6.729, 19.713], [2.372, 10.297, 23.449], [8.918, 8.546, 23.815], [7.514, 8.395, 19.573], [5.873, 8.729, 18.269], [3.667, 1.547, 23.821], [3.632, 3.293, 21.863], [6.116, 4.871, 18.624], [6.152, 6.797, 22.061], [1.23, 5.044, 23.872], [10.288, 8.547, 22.345], [5.043, 5.044, 22.348], [7.46, 4.429, 13.076], [7.858, 6.078, 17.915], [9.954, 8.575, 20.206], [8.874, 10.297, 21.858], [7.507, 5.006, 20.131], [4.441, 1.536, 20.187], [6.478, 8.545, 23.875], [1.886, 0.145, 18.385], [7.142, 10.453, 18.196], [1.225, 1.55, 23.873], [4.648, 2.031, 15.242], [0.75, 8.715, 18.446], [4.671, 3.273, 18.258], [3.671, 5.045, 23.817], [8.917, 1.541, 23.818], [5.313, 2.967, 12.423], [7.076, 6.25, 16.276], [3.955, 8.228, 15.536], [3.54, 0.765, 13.008], [0.803, 4.543, 16.478], [9.9, 1.879, 16.471], [9.793, 3.652, 16.022], [1.616, 8.23, 16.635], [7.338, 2.726, 12.2], [4.125, 5.318, 12.8], [2.9, 10.406, 15.518], [4.672, 0.019, 18.144], [3.354, 3.806, 16.177], [5.542, 8.341, 14.657], [2.204, 4.108, 13.843], [5.505, 9.846, 11.638], [5.685, 5.198, 16.581], [5.226, 1.356, 13.725], [2.75, 6.01, 17.705], [0.135, 6.567, 12.061], [7.227, 3.132, 18.231], [9.879, 10.184, 18.178], [10.396, 6.833, 18.376]]}, "structure_after_r2SCAN": {"cell_angstrom": [10.5, 10.5, 29.0], "elements": "Si O O Si Si Si Si O O Si Si O Si O O O O O O Si O O Si O O O O Si O Si O Si O O O O O O Si O O O Si O Si O Si Si O Si O Si Si O O Si O O O O O O O Si O Si O O O O O O O O O Hf Hf Hf O O O Hf O Hf O Hf O Hf Hf Hf O O O Hf O O Hf Hf O O Hf Hf O O O Hf O O Hf O O Hf O O O O O Hf Hf O O Hf O O Hf O O Hf Hf O O O O O O O O O O O Hf O O O O Ti O O O O Ti O Ti O Pr O Pr Ti O O O Ti O Ti O O O", "tags": "00011000001101010111011001100101111101110100111110001101111001001010101012121222221222212211211211212121112211121121212211221222211121121121112211111111111111111111111", "positions_angstrom": [[0.76, 0.581, 5.818], [4.452, 4.374, 7.984], [8.65, 3.185, 6.707], [1.036, 2.765, 13.992], [9.405, 4.447, 10.512], [4.683, 7.5, 6.518], [5.706, 1.906, 5.911], [0.191, 9.733, 6.525], [2.17, 0.05, 5.166], [8.631, 1.666, 6.118], [6.936, 6.239, 10.578], [1.825, 8.362, 9.39], [9.533, 9.768, 7.668], [1.598, 6.642, 12.976], [4.379, 6.017, 5.905], [8.804, 3.16, 11.246], [1.183, 1.844, 6.744], [1.539, 10.28, 11.146], [0.265, 5.033, 11.207], [7.939, 5.632, 13.978], [5.341, 3.475, 5.646], [5.872, 10.143, 9.103], [4.638, 4.333, 11.723], [3.704, 10.429, 7.421], [3.813, 7.754, 7.874], [6.97, 1.647, 13.66], [10.415, 8.14, 11.164], [9.352, 4.511, 7.311], [2.787, 3.875, 6.008], [2.662, 7.243, 16.612], [4.206, 8.718, 5.527], [2.59, 5.616, 13.681], [10.232, 9.885, 9.144], [5.25, 10.104, 14.712], [8.452, 5.764, 10.862], [8.19, 4.977, 15.526], [7.197, 1.58, 5.368], [6.58, 7.522, 11.486], [3.216, 4.368, 9.09], [4.125, 7.764, 10.519], [8.646, 0.603, 7.361], [3.61, 3.876, 10.573], [1.56, 3.396, 6.955], [2.054, 3.38, 8.5], [3.125, 7.44, 9.277], [10.025, 3.299, 14.265], [5.144, 8.26, 11.662], [1.878, 0.405, 12.606], [1.444, 9.943, 13.816], [7.62, 7.162, 7.666], [9.89, 1.242, 5.125], [4.726, 0.668, 8.451], [5.672, 0.441, 10.524], [1.096, 1.853, 12.679], [8.622, 8.436, 7.663], [0.732, 9.201, 10.228], [6.934, 6.709, 9.05], [4.287, 1.204, 9.92], [1.669, 2.066, 15.331], [9.582, 4.357, 8.907], [0.354, 4.46, 6.676], [6.756, 1.514, 10.949], [4.675, 0.869, 5.191], [4.265, 4.461, 6.36], [9.259, 6.39, 13.467], [3.661, 10.243, 5.796], [2.681, 5.888, 9.279], [8.454, 5.859, 7.082], [4.612, 7.917, 13.136], [5.608, 1.663, 7.528], [5.851, 5.066, 10.898], [6.298, 7.531, 6.779], [4.315, 4.8, 20.299], [5.982, 1.419, 23.949], [6.801, 6.744, 14.475], [4.544, 1.418, 22.423], [5.601, 1.434, 18.773], [9.8, 4.913, 22.419], [5.656, 10.167, 22.136], [8.427, 4.912, 23.887], [3.13, 6.673, 21.944], [9.794, 1.418, 22.42], [6.944, 1.387, 20.256], [4.542, 8.419, 22.429], [3.128, 10.171, 21.941], [7.129, 10.166, 23.521], [8.388, 3.158, 21.936], [3.189, 6.706, 19.659], [7.132, 6.666, 23.521], [7.133, 3.163, 23.519], [1.763, 8.282, 19.85], [1.844, 5.043, 20.014], [3.171, 8.423, 23.901], [0.426, 4.898, 18.561], [5.116, 6.634, 18.95], [8.382, 6.668, 21.936], [2.986, 10.012, 19.748], [8.116, 10.078, 19.786], [0.73, 8.418, 23.948], [9.614, 4.89, 20.291], [1.879, 6.668, 23.526], [8.17, 3.179, 19.862], [5.665, 3.166, 22.128], [1.502, 2.85, 18.581], [9.557, 1.453, 20.127], [2.958, 3.312, 19.896], [0.416, 3.166, 22.128], [5.988, 4.914, 23.949], [-0.055, 1.462, 18.227], [3.468, 8.004, 17.938], [4.328, 8.58, 20.285], [1.881, 3.166, 23.522], [2.79, 6.008, 15.292], [9.444, 3.431, 18.281], [0.408, 6.668, 22.135], [6.115, 7.913, 16.562], [0.406, 10.169, 22.135], [8.34, 6.607, 19.783], [1.877, 10.169, 23.525], [8.423, 8.418, 23.891], [7.096, 8.268, 19.657], [5.477, 8.6, 18.349], [3.172, 1.418, 23.897], [3.138, 3.164, 21.94], [5.707, 4.764, 18.684], [5.657, 6.669, 22.137], [0.736, 4.915, 23.948], [9.793, 8.418, 22.421], [4.548, 4.915, 22.424], [7.338, 4.471, 13.099], [7.468, 5.954, 17.995], [9.526, 8.46, 20.278], [8.379, 10.168, 21.934], [7.082, 4.886, 20.2], [4.014, 1.413, 20.261], [5.983, 8.417, 23.951], [1.462, 0.038, 18.479], [6.724, 10.33, 18.279], [0.73, 1.421, 23.95], [4.453, 2.077, 15.32], [0.332, 8.596, 18.462], [4.248, 3.177, 18.32], [3.176, 4.917, 23.893], [8.422, 1.413, 23.894], [5.214, 3.02, 12.497], [6.756, 6.116, 16.325], [3.633, 8.213, 15.578], [3.438, 0.801, 13.054], [0.505, 4.42, 16.538], [9.661, 1.765, 16.461], [9.53, 3.526, 15.995], [1.266, 8.131, 16.706], [7.254, 2.746, 12.264], [3.947, 5.318, 12.832], [2.773, 10.448, 15.496], [4.251, -0.097, 18.202], [3.01, 3.796, 16.266], [5.275, 8.344, 14.772], [2.012, 4.092, 13.894], [5.41, 9.865, 11.691], [5.344, 5.076, 16.619], [5.094, 1.43, 13.816], [2.379, 5.913, 17.754], [-0.015, 6.592, 12.116], [6.812, 3.012, 18.316], [9.45, 10.078, 18.244], [9.991, 6.707, 18.449]]}, "notes_on_the_results": {"known_limit": "Where our DFT code holds a lanthanide's 4f shell in the core, it uses pslibrary's PAW files with an added f projector. That projector was set by agreement with VASP, so a repeat in VASP isn't wholly independent. "}, "run_times": ["melt and quench of 2 cells with the learned potential PET-MAD, 64 runs (167 atoms): 2,218 to 6,392 s each on 4 vCPUs (AMD EPYC, Intel Xeon).", "r²SCAN relaxation in our DFT code, 128 runs (167 atoms): 130 to 1,013 s each on 16 vCPUs (AMD EPYC, Intel Xeon).", "HSE06 single point in our DFT code, 4 runs (167 atoms): 500 to 757 s each on 16 vCPUs (AMD EPYC)."]}